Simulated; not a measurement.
{"formula": "CaTiF5", "space_group": "P2_1/c", "property": "effective masses", "method": {"name": "r²SCAN+U without spin–orbit coupling or phonons, as the bare bands' conductivity masses, averaged over each edge's carriers at 300 K", "program": "The DFT code and BoltzTraP2 26.3.1"}, "notes": ["A carrier's mass is the harmonic mean over directions.", "The distance to the next band is the least at one k-point, among the states within 0.1 eV of the edge.", "A density-of-states mass is that of one band with both spins which would hold as many carriers.", "The moments are held in their order, which a real crystal may have lost at 300 K. Another order, even of nearly the same energy, can halve or double a heavy mass.", "Values are capped at 50 mₑ. A heavier mass is only rough, and the interpolation's noise can make it far too light.", "These masses can depend strongly on the U, and with the same U two codes differed by a quarter in one of our tests. Real carriers in such a crystal may hop as small polarons, which are left out.", "Coordinates of k are in the reciprocal axes of the conventional cell.", "The remaining notes are on the crystal's structure and ground state.", "In our tests on five chlorides and bromides, the gap in r²SCAN with a U was up to 1.5 eV too narrow. We have tested no fluoride, whose gap may be several eV too narrow.", "r²SCAN+U can choose the wrong magnetic order, or give one to a crystal that really has none.", "A U can give moments to a compound with one d electron that really has none, as it does the metal SrVO₃, and VO₂, whose ions really pair."], "caution": "Some of these results are doubtful; see the notes after them.", "structure": {"cell": {"a": 5.611, "b": 10.139, "c": 7.669, "beta": 109.6}, "sites": [["Ca", "4e", 0.0307, 0.0197, 0.2563], ["Ti", "4e", 0.395, 0.2464, 0.6005], ["F", "4e", 0.1069, 0.1174, 0.558], ["F", "4e", 0.1416, 0.1128, 0.0008], ["F", "4e", 0.3149, 0.6401, 0.3542], ["F", "4e", 0.3421, 0.1933, 0.3361], ["F", "4e", 0.3749, 0.6043, 0.8068]], "relaxed_in": "r²SCAN+U (U = 1.4 eV on Ti)", "starting_structure": "a calculated one from the Alexandria database"}, "values": {"electron_mass_mₑ": 17, "electron_masses_by_direction_mₑ": {"along c": 5.9, "normal to the bc plane": "over 50", "along b": "over 50"}, "electron_density_of_states_mass_mₑ": 17, "effective_density_of_conduction_states_at_300_K_per_cm3": 1.7e+21, "conduction_bottom_at": "near k = (0.17, 0, −0.33)", "distance_to_the_next_conduction_band_of_its_spin_eV": 0.0, "distance_to_the_conduction_bottom_of_the_other_spin_eV": 0.67, "hole_mass_mₑ": 20, "hole_masses_by_direction_mₑ": {"along c": 7.0, "along b": "over 50", "normal to the bc plane": "over 50"}, "hole_density_of_states_mass_mₑ": 14, "effective_density_of_valence_states_at_300_K_per_cm3": 1.4e+21, "valence_top_at": "zone-boundary point k = (0.5, 0, 0)", "distance_to_the_next_valence_band_of_its_spin_eV": 0.0, "distance_to_the_valence_top_of_the_other_spin_eV": "over 3"}, "ground_state": {"method": "r²SCAN+U", "program": "dft", "energy_above_hull_meV_per_atom": 14, "magnetic_order": "ferromagnetic", "kind_of_order_is_decided_in_this_method": false}, "notes_on_the_results": {"notes": ["Electrons, whose edge lies at a point near k = (0.17, 0, −0.33): 5.94 mₑ along c, 120 normal to the bc plane and 200 along b, with a harmonic mean of 16.5. Their density-of-states mass, that of one band with both spins which would hold as many carriers as all their valleys do, is 16.7 mₑ. At the edge's own wavevector, the next band of its spin lies 0.02 eV higher. Among the states within 0.1 eV of the edge, that vertical distance falls to zero. The other spin's edge lies about 0.67 eV higher.", "Holes, whose edge lies at the zone-boundary point k = (0.5, 0, 0): 6.97 mₑ along c, 140 along b and 400 normal to the bc plane, with a harmonic mean of 19.6. Their density-of-states mass, that of one band with both spins which would hold as many carriers as all their valleys do, is 14.3 mₑ. At the edge's own wavevector, the next band of its spin lies 0.03 eV lower. Among the states within 0.1 eV of the edge, that vertical distance falls to zero. The other spin's edge lies about 4.36 eV lower.", "HSE06 puts the conduction bottom near k = (0, 0, 0.33), so the electrons' masses may differ from these.", "The remaining notes are on the crystal's structure and ground state.", "Another structure of this formula, a measured one (COD 1545629) in space group C2/c, lies 14 meV per atom below the crystal.", "The magnetic order is undecided, since the lowest states are too close to rank with confidence."], "on_the_method": {"known_error": "We have no test on magnets or on bands as narrow as its electrons' and holes', whose masses depend strongly on the functional and the U, and whose real carriers often hop as small polarons."}}, "run_times": {"this_property": ["r²SCAN+U single point with band energies, 6 runs (28 atoms, 108 k-points, spin-polarised): from 39 s (bands at 1 k-point) to 3.4 min (bands at 291 k-points) on 16 vCPUs, summing to 10 min.", "BoltzTraP2, band interpolation and Boltzmann transport (28 atoms, 12 bands, 524 irreducible k-points): 5 s on 4 vCPUs (AMD EPYC).", "Together these used 2.7 vCPU-hours."]}}